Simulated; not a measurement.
{"formula": "Li2RhNpO6", "space_group": "P2_1/c", "property": "magnetic ground state among collinear orders", "method": {"name": "r²SCAN", "program": "dft", "known_error": "On compounds of Ce, Yb and the actinides in our tests, it told rightly whether a magnet has a net moment or is an antiferromagnet in 29 of 41, and gave moments to 30 of 43 that have no magnetic order."}, "notes": ["The moments are spins alone, and a site's is that within a sphere whose radius is about 0.4 of its atom's shortest bond. That holds only a third to three quarters of a 4d or 5d ion's spin.", "A label such as O1 counts that element's sites, in the structure's order.", "The values with spin–orbit coupling rest on a further run, with no atom moved and the spins started along c. All the others leave it out. A small change in an actinide's spin doesn't show that the coupling matters little.", "The polarisation is averaged over about 0.1 eV, and is negative since it favours the spin of the negative moments.", "A partly filled 5f shell has several states in r²SCAN, and a calculation can end in one that is up to 0.1 eV per atom above the lowest, with another gap and another ranking of the magnetic orders.", "The moments on neptunium are the spins alone, without the orbital moment, which opposes the spin and is usually as large or larger. The real moments on neptunium, and their order, may be quite different, or they may vanish.", "Without a U, r²SCAN can turn an insulating oxide or halide with moments into a metal.", "The magnetic orders were compared without spin–orbit coupling, which is strong on Rh, and can change which is lowest.", "r²SCAN can give a metal moments that are too large, or that the real one lacks, and can choose the wrong order."], "caution": "Some of these results are doubtful; see the notes after them.", "structure": {"cell": {"a": 5.212, "b": 5.427, "c": 9.23, "beta": 124.39}, "sites": [["Li", "4e", 0.2509, 0.0228, 0.7534], ["Rh", "2a", 0, 0, 0], ["Np", "2d", 0.5, 0, 0.5], ["O", "4e", 0.1184, 0.0536, 0.2422], ["O", "4e", 0.2392, 0.6855, 0.0652], ["O", "4e", 0.3784, 0.1748, 0.062]], "relaxed_in": "r²SCAN", "starting_structure": "a calculated one from the Alexandria database"}, "values": {"magnetic_order": "ferrimagnetic", "kind_of_order_is_decided_in_this_method": true, "net_moment_μB_per_formula_unit": 0.0, "site_moments_μB": {"Rh": 0.52, "Np": -1.06, "O1": 0.11, "O2": 0.09, "O3": 0.12}, "spin_polarisation_at_fermi_level_percent": -100, "whole_band_gap_of_the_insulating_spin_eV": 1.53, "with_spin_orbit": {"sizes_of_spin_moments_μB": {"Rh": 0.49, "Np": 0.96}}, "without_it_on_the_same_k_points": {"sizes_of_spin_moments_μB": {"Rh": 0.52, "Np": 1.06}}, "list_of_orders": [{"order": "the ground state's order (spins opposed in all of the Np–Rh pairs at 3.76 Å, all at 3.81 Å and none of the Rh–Rh pairs at 5.21 Å)", "energy_meV_per_magnetic_atom": 0}, {"order": "spins opposed in all of the Np–Rh pairs at 3.76 Å, half at 3.81 Å and none of the Rh–Rh pairs at 5.21 Å", "energy_meV_per_magnetic_atom": 8.1}, {"order": "spins opposed in half of the Np–Rh pairs at 3.76 Å, half at 3.81 Å and all of the Rh–Rh pairs at 5.21 Å", "energy_meV_per_magnetic_atom": 8.3}]}, "ground_state": {"method": "r²SCAN", "program": "dft", "energy_above_hull_meV_per_atom": 107}, "notes_on_the_results": {"notes": ["By their coarse meshes of k-points, the list's energies can be several meV off.", "Spins are opposed in all of the Np–Rh pairs at 3.76 Å and in all at 3.81 Å.", "This is the lowest state found from 18 collinear starts. The list's distances and energies, per Rh or Np atom, are from rougher runs with fewer k-points, on the structure relaxed from parallel spins. Some spins of a parallel start turned over by themselves, so there is no relaxed parallel state to compare with. The list leaves out further states, from +8.7 up.", "It is a half-metal, with its gap in the spin of the positive moments. r²SCAN puts the filled 5f levels of neptunium too high and the empty ones too low, which can close a gap, and then makes its magnetic order and spin polarisation unreliable."]}}